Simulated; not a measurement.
{"formula": "LaPdCu4", "space_group": "F-43m", "property": "plasma frequency and Fermi velocity", "method": {"name": "r²SCAN", "program": "The DFT code and BoltzTraP2 26.3.1", "known_error": "In our tests on 28 metals, its plasma frequencies missed the measured ones by 13% in the median and were mostly too high, most of all in the magnets Fe and FeSn, at 1.7 and 2.6 times the measured."}, "notes": ["BoltzTraP2 interpolated the bands from 511 irreducible k-points. The sums over the Fermi surface are at 300 K, without spin–orbit coupling. The plasma frequency is Drude's, unscreened. All electrons are taken to have one mean free path λ, which isn't calculated. Correlations that make electrons heavier are left out."], "caution": "The crystal's structure or ground state is in some doubt; see the notes after the results.", "structure": {"cell": {"a": 7.173}, "sites": [["La", "4a", 0, 0, 0], ["Pd", "4c", 0.25, 0.25, 0.25], ["Cu", "16e", 0.6232, 0.6232, 0.6232]], "relaxed_in": "r²SCAN", "starting_structure": "a calculated one from the Alexandria database"}, "values": {"plasma_frequency_eV": 4.19, "rms_fermi_velocity_1e5_m_per_s": 4.01, "resistivity_times_mean_free_path_1e-16_ohm_m2": 12.5}, "ground_state": {"method": "r²SCAN", "program": "dft", "energy_above_hull_meV_per_atom": 57, "magnetic_order": "none"}, "notes_on_the_results": {"notes": ["On their own k-mesh, these sums have 0.64 states per eV and atom at the Fermi level.", "The remaining notes are on the crystal's structure and ground state.", "The crystal lies 57 meV per atom above another structure of this formula, one from our own calculations in space group Cmmm."]}, "run_times": {"this_property": ["r²SCAN single point with band energies, 6 runs (6 atoms, 8×8×8 k-mesh): from 14 s (bands at 35 k-points) to 43 s (bands at 320 k-points) on 4 vCPUs (Intel Xeon), summing to 2.7 min.", "r²SCAN single point with band energies (6 atoms, 8×8×8 k-mesh, bands at 511 k-points): 10 s on 16 vCPUs (AMD EPYC).", "BoltzTraP2, band interpolation and Boltzmann transport, 4 runs (6 atoms, 4 bands): from 7 s (195 irreducible k-points) to 12 s (511 irreducible k-points) on 4 vCPUs (AMD EPYC), summing to 36 s.", "Together these used 16 vCPU-minutes."]}}